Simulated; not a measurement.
{"formula": "Ho3YN4", "space_group": "Pm-3m", "property": "effective masses", "method": {"name": "r²SCAN without spin–orbit coupling or phonons, as the bare bands' conductivity masses, averaged over each edge's carriers at 300 K", "program": "Our DFT code and BoltzTraP2 26.3.1"}, "notes": ["The distance to the next band is the least at one k-point, among the states within 0.1 eV of the edge.", "Real 4f levels, which are left out, can lie within the gap, and then take the place of a band edge.", "The remaining notes are on the crystal's structure and ground state.", "Ho is calculated as trivalent, with its 4f electrons held in the core, so their moment and levels are left out. Its PAW file is pslibrary's, regenerated with an added f projector that was set by agreement with VASP."], "caution": "Some of these results are doubtful; see the notes after them.", "structure": {"cell": {"a": 4.863}, "sites": [["Ho", "3c", 0, 0.5, 0.5], ["Y", "1a", 0, 0, 0], ["N", "1b", 0.5, 0.5, 0.5], ["N", "3d", 0.5, 0, 0]], "relaxed_in": "r²SCAN", "starting_structure": "a calculated one from the Alexandria database"}, "values": {"electron_mass_mₑ": 0.2, "electron_density_of_states_mass_mₑ": 0.58, "effective_density_of_conduction_states_at_300_K_per_cm3": 1.1e+19, "conduction_bottom_at": "Γ", "distance_to_the_next_conduction_band_eV": 0.0, "hole_mass_mₑ": 0.49, "hole_density_of_states_mass_mₑ": 1.2, "effective_density_of_valence_states_at_300_K_per_cm3": 3.3e+19, "valence_top_at": "Γ", "distance_to_the_next_valence_band_eV": 0.0}, "ground_state": {"method": "r²SCAN", "program": "our DFT code", "energy_above_hull_meV_per_atom": 2, "magnetic_order_without_4f_moments": "none"}, "notes_on_the_results": {"notes": ["Three bands meet at the conduction bottom, to within 5 meV.", "Three bands meet at the valence top, to within 5 meV.", "The gap of these bands, 0.46 eV, is well under HSE06's, 0.95, so a light band's mass is probably too light.", "The remaining notes are on the crystal's structure and ground state.", "In r²SCAN, a gap as narrow as this crystal's is often half the real one, or less."], "on_the_method": {"known_error": "These bands' gap is far from HSE06's, which our tests don't cover, and a light band's mass can then be off by a factor of two or more."}}, "run_times": {"this_property": ["Our DFT code, r²SCAN single point with band energies, 4 runs (8 atoms, 256 k-points): from 8 s (bands at 28 k-points) to 12 s (bands at 142 k-points) on 4 vCPUs (Intel Xeon), summing to 42 s.", "Our DFT code, r²SCAN single point with band energies, 2 runs (8 atoms, 256 k-points, bands at 320 k-points): 6 s each on 16 vCPUs (Intel Xeon).", "BoltzTraP2, band interpolation and Boltzmann transport (8 atoms, 12 bands, 275 irreducible k-points): 18 s on 4 vCPUs (AMD EPYC).", "Together these used 7.2 vCPU-minutes."]}}